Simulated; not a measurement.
{"property": "formation energy and charge levels of a defect in a 2D semiconductor or insulator", "host": "monolayer PtS₂ (1T)", "formula": "PtS2", "defect": "Os on a site of Pt", "symbol": "Os_Pt", "series": ["Atoms on a site of Pt, in monolayer PtS₂, with what is put in changing", "Monolayers with Os on the site of a cation, with the host changing"], "method": "Plane-wave PAW DFT in our DFT code, on a free-standing monolayer that repeats only in its plane, with no symmetry and no vibrations. r²SCAN+rVV10 made 73 rough relaxations in a cell of 36 sites at one k-point, from different sites, remade bonds, random moves and net spins, and from the lowest neutral shapes among 120 relaxations in the learned potential PET-MAD and in another. r²SCAN+rVV10 relaxed the lowest few at each charge in the main cell of 75 sites at Γ, and HSE06, which has no dispersion here, relaxed the lowest few of those, and each charge's shape at the next. r²SCAN+rVV10 also tried HSE06's lowest. rev-vdW-DF2 relaxed only r²SCAN+rVV10's lowest, or failing that HSE06's. Each of these three functionals has its own lattice, which is held. Forces were brought under 0.025 eV/Å. The charges from −2 to +2 were tried. The screened hybrid is a single point on HSE06's structure. It is r²SCAN with a share of exact exchange that follows the sheet's calculated screening, from 7% at short range to 100% at long range. Spin–orbit coupling is only in the values that name it, which are single points with any moment along the normal. Each listed charge's lowest state in the main cell was tested by our DFT code's search for lower electronic states. A charged cell is corrected to a lone defect by our own form of the dielectric-slab correction (after Komsa and others, Phys. Rev. X 4, 031044), with r²SCAN+rVV10's static polarisabilities and the far atoms' potentials.", "lab_check_and_known_error": "This kind missed its lab check for levels, sites and ionisation energies, and passed it for the type of doping. The levels were measured by tunnelling in Mo and W dichalcogenides on substrates, while these sheets are free, and are themselves uncertain by 0.1 to 0.35 eV. With spin–orbit shifts added, HSE06's one-electron levels missed 21 measured depths by 0.30 eV on average (14% of the gap, against a mark of 10%), mostly by being shallower, and ordered 87% of clearly different pairs rightly. Its charge transition levels missed 12 by 0.29 eV (15%), the screened hybrid's by 0.27 (14%), and both ordered only 55% rightly. HSE06 had the measured type of doping in 24 of 26 cases, and the site, shape or spin in 10 of 14, some of them measured on thicker crystals, and two hosts' ionisation energies missed by 3% on average. Before doubtful measurements were set aside those were 25 of 29, 10 of 15 and, for three hosts, 6%. No formation energy was checked against a measurement. In r²SCAN+rVV10, and mostly in Mo and W dichalcogenides, a cell about twice as large moved formation energies and levels by 0.02 eV on average (under 1% of the mean energy or gap), though a shallow carrier's can move by 0.2. In that functional VASP repeated 49 formation energies to 0.02 eV on average (0.7% of their mean size), and 99 levels to under 0.01 eV (0.3% of the gap). In 59 cases from across this kind, a search with three times the starts found an HSE06 state that was over 0.1 eV lower (4% of a typical gap) at 10 of 195 charges, by up to 0.85 eV, though at none in a Mo or W dichalcogenide.", "definitions": "A defect counts as named while its guests stay near their sites and no other atom leaves its own by most of a bond. Other defects of the same atoms, such as swaps, weren't searched in full. Charge transition levels are thermodynamic, between the lowest shapes and spins found at each charge, and include the weakly screened energy of charging a sheet in vacuum. Of the band gaps, only the screened hybrid's and G₀W₀'s have that energy too, so a level just beyond another method's edge (a negative depth) can be inside a free sheet's gap. The screened hybrid's depths can be a few tenths of an eV too large, as its gap is mostly wider than G₀W₀'s and lacks spin–orbit coupling. A substrate or a dielectric would narrow the gap, and make donors and acceptors shallower. A carrier spreads over the cell if its mean weight on the outer half of the atoms is over 60% of that on all. A charge that is only such a carrier isn't counted, and a method that doesn't hold a charge has no value for its levels. A defect that is positive at mid-gap acts as a donor, and one that is negative as an acceptor, while a neutral one may still be a deep trap. There two charges are given where a level lies within 0.1 eV, and a neutral defect's spread carrier counts as given up. The screening length is 2π times the in-plane polarisability. One-electron levels are Kohn–Sham eigenvalues above that method's valence band, aligned by the far atoms with no charge correction. They're among the ten bands on either side of the last filled one, less those that spread over the cell. Without spin or spin–orbit coupling each holds two electrons. HSE06's solid reservoirs have r²SCAN+rVV10's cells, which are scaled to its own minimum unless they hold layers, chains or molecules. In a limit that is rich in one of the host's elements, the monolayer sets the other's, and no further compound is considered. A method in which the monolayer is unstable against its elements has no such limits. Heights count from the bent sheet, and nearest atoms are in Å from the defect's middle, with z along the normal. Moments are Hirshfeld's. A small v is a vacancy.", "notes": ["HSE06 suits metals poorly, so its formation energies that rest on metallic Pt are less sure, though the levels don't rest on that. In HSE06, r²SCAN+rVV10 and rev-vdW-DF2 that metal has a cohesion of about 4.9, 6.1 and 5.9 eV an atom.", "HSE06 suits metals poorly, so its formation energies that rest on metallic Os are less sure, though the levels don't rest on that. In HSE06, r²SCAN+rVV10 and rev-vdW-DF2 that metal has a cohesion of about 7.5, 8.6 and 8.7 eV an atom.", "At the charge +2, HSE06 didn't hold a further hole at the defect."], "host_values": {"lattice_constants_Å": {"HSE06": [3.525], "r²SCAN+rVV10": [3.524], "rev-vdW-DF2": [3.551]}, "bonds_in_HSE06_Å": {"Pt–S": [2.38]}, "band_gap_eV": {"HSE06": 2.69, "screened hybrid": 3.16, "r²SCAN+rVV10": 2.06, "rev-vdW-DF2": 1.76, "r²SCAN+rVV10 with spin–orbit coupling": 2.02, "G₀W₀ from r²SCAN, on HSE06's structure": 3.03}, "valence_band_from_the_vacuum_eV": {"HSE06": -7.02, "screened hybrid": -7.26, "r²SCAN+rVV10": -6.68, "rev-vdW-DF2": -6.56, "r²SCAN+rVV10 with spin–orbit coupling": -6.6}, "static_screening_length_in_r²SCAN+rVV10_Å": 37.1, "carriers_trapped_by_the_perfect_sheet": {"about": "In the same cells and methods, the sheet with no defect was searched for a pair of holes or of electrons that traps itself, from joined atoms and broken bonds, and in HSE06 for a single carrier, from a few distortions. A positive depth means that they are lower trapped than in the band, and a negative one that the state is metastable. No barrier to trapping was calculated, and none of this was checked against a measurement.", "states": [{"carriers": "an electron", "structure_in_HSE06": "No bond is made or broken. The largest moment is 0.37 μB, on Pt.", "transition": "(0/-1)", "below_the_conduction_band_eV": {"HSE06": -0.29, "screened hybrid": 0.0}}, {"carriers": "a hole", "structure_in_HSE06": "No bond is made or broken. The largest moment is 0.27 μB, on S.", "transition": "(+1/0)", "above_the_valence_band_eV": {"HSE06": -0.38}}]}, "formation_energy_eV_per_formula_unit": {"HSE06": -1.43, "r²SCAN+rVV10": -1.1, "rev-vdW-DF2": -0.99}}, "formation_energy_when_neutral_eV": {"from hcp Os and fcc Pt": {"HSE06": 1.45, "r²SCAN+rVV10": 1.46, "rev-vdW-DF2": 1.58}, "on the two limits": "They are lower bounds, since a guest's own compounds with the host's elements may form first, which can raise them by several eV.", "Pt-rich, with Os from hcp Os": {"HSE06": 1.45, "r²SCAN+rVV10": 1.46, "rev-vdW-DF2": 1.58}, "S-rich, with Os from hcp Os": {"HSE06": 0.02, "r²SCAN+rVV10": 0.36, "rev-vdW-DF2": 0.59}}, "charge_with_the_Fermi_level_at_mid_gap": {"HSE06": "0", "screened hybrid": "0", "r²SCAN+rVV10": "0", "rev-vdW-DF2": "0"}, "charges_stable_within_the_gap": {"HSE06": [1, 0, -1], "screened hybrid": [1, 0, -1]}, "charge_transition_levels": [{"transition": "(+1/0)", "from_the_vacuum_eV": {"HSE06": -6.63, "screened hybrid": -6.52, "r²SCAN+rVV10": -6.39, "rev-vdW-DF2": -6.36, "r²SCAN+rVV10 with spin–orbit coupling": -6.45}, "above_the_valence_band_eV": {"HSE06": 0.39, "screened hybrid": 0.75, "r²SCAN+rVV10": 0.29, "rev-vdW-DF2": 0.2, "r²SCAN+rVV10 with spin–orbit coupling": 0.15}, "below_the_conduction_band_eV": {"HSE06": 2.3, "screened hybrid": 2.41, "r²SCAN+rVV10": 1.77, "rev-vdW-DF2": 1.56, "r²SCAN+rVV10 with spin–orbit coupling": 1.86}}, {"transition": "(0/-1)", "from_the_vacuum_eV": {"HSE06": -5.3, "screened hybrid": -5.28, "r²SCAN+rVV10": -5.23, "rev-vdW-DF2": -5.32, "r²SCAN+rVV10 with spin–orbit coupling": -5.19}, "above_the_valence_band_eV": {"HSE06": 1.72, "screened hybrid": 1.98, "r²SCAN+rVV10": 1.45, "rev-vdW-DF2": 1.24, "r²SCAN+rVV10 with spin–orbit coupling": 1.41}, "below_the_conduction_band_eV": {"HSE06": 0.97, "screened hybrid": 1.18, "r²SCAN+rVV10": 0.61, "rev-vdW-DF2": 0.52, "r²SCAN+rVV10 with spin–orbit coupling": 0.6}}, {"transition": "(-1/-2)", "from_the_vacuum_eV": {"HSE06": -3.83, "screened hybrid": -3.91, "r²SCAN+rVV10": -3.95, "rev-vdW-DF2": -4.16, "r²SCAN+rVV10 with spin–orbit coupling": -3.88}, "above_the_valence_band_eV": {"HSE06": 3.19, "screened hybrid": 3.35, "r²SCAN+rVV10": 2.73, "rev-vdW-DF2": 2.4, "r²SCAN+rVV10 with spin–orbit coupling": 2.72}, "below_the_conduction_band_eV": {"HSE06": -0.5, "screened hybrid": -0.19, "r²SCAN+rVV10": -0.67, "rev-vdW-DF2": -0.64, "r²SCAN+rVV10 with spin–orbit coupling": -0.71}, "notes_on_the_results": {"caution": ["In HSE06 and the screened hybrid the perfect sheet's own level for trapped electrons is deeper than this one or within 0.2 eV of it, so in this step the defect holds them little better, if at all."]}}], "agreement_of_the_methods": "HSE06, r²SCAN+rVV10 and rev-vdW-DF2 agree on the sign of the formation energy from the elements, and span 0.13 eV, or 8% of the largest. HSE06, screened hybrid, r²SCAN+rVV10 and rev-vdW-DF2 agree on its charge at mid-gap. From the vacuum, the 4 functionals' (+1/0) levels span 0.27 eV, or 10% of HSE06's gap. From the vacuum, the 4 functionals' (0/-1) levels span 0.09 eV, or 3% of HSE06's gap. From the vacuum, the 4 functionals' (-1/-2) levels span 0.33 eV, or 12% of HSE06's gap.", "states": [{"charge": 1, "method": "HSE06", "net_spin_μB": 3, "structure": "One Os lies on a site of Pt, with 6 S at 2.38 (×5) and 2.39 Å.", "largest_moments_μB": ["Os 1.86", "S 0.10", "S 0.09", "S 0.09", "S 0.09", "S 0.09", "S 0.08"], "Bader_charges_e": ["Os +1.21"], "one_electron_levels_in_the_gap_eV": {"HSE06": ["1.14 (×2): down, empty, 49% on Os, 40% on S, 12% on Pt", "1.24: down, empty, 51% on Os, 34% on S, 15% on Pt"], "r²SCAN+rVV10 with spin–orbit coupling": ["0.46: empty", "0.72: empty", "0.76: empty", "2.00 (×2): empty"]}, "charge_correction_eV": 0.78, "nearest_atoms": ["Os 0.00 0.00 -0.02", "S 0.00 2.03 1.25", "S 0.00 -2.01 -1.27", "S 1.75 1.03 -1.26", "S -1.75 1.03 -1.26", "S 1.75 -0.99 1.26", "S -1.75 -0.99 1.26", "Pt 1.76 -3.03 0.00", "Pt -1.76 -3.03 0.00", "Pt -1.76 3.07 0.00", "Pt 3.52 0.02 0.00", "Pt 1.76 3.07 0.00", "Pt -3.52 0.02 0.00"]}, {"charge": 0, "method": "HSE06", "net_spin_μB": 2, "structure": "One Os lies on a site of Pt, with 6 S at 2.39 Å.", "largest_moments_μB": ["Os 1.42", "S 0.05"], "Bader_charges_e": ["Os +1.09"], "one_electron_levels_in_the_gap_eV": {"HSE06": ["0.01: up, filled, 69% on S, 20% on Pt, 12% on Os", "0.19: up, filled, 59% on S, 24% on Os, 17% on Pt", "0.49: down, filled, 48% on S, 38% on Os, 13% on Pt", "1.71: down, empty, 51% on Os, 36% on S, 13% on Pt", "1.83: down, empty, 51% on Os, 32% on S, 17% on Pt"], "r²SCAN+rVV10 with spin–orbit coupling": ["0.03 (×2): filled", "0.09: filled", "0.13: filled", "0.29: filled", "0.58: filled", "0.99: empty", "1.11: empty"]}, "nearest_atoms": ["Os 0.00 0.00 -0.01", "S 1.77 1.04 -1.22", "S 1.76 -1.01 1.26", "S -1.76 -1.04 1.23", "S -0.02 -2.05 -1.24", "S -1.76 1.01 -1.26", "S 0.03 2.05 1.23", "Pt -1.75 3.05 -0.01", "Pt 1.76 -3.04 0.00", "Pt -3.52 0.00 -0.01", "Pt 3.53 0.00 0.01", "Pt -1.77 -3.07 0.00", "Pt 1.77 3.07 0.00"]}, {"charge": -1, "method": "HSE06", "net_spin_μB": 1, "structure": "One Os lies on a site of Pt, with 6 S at 2.38 Å.", "largest_moments_μB": ["Os 0.78"], "Bader_charges_e": ["Os +0.91"], "one_electron_levels_in_the_gap_eV": {"HSE06": ["0.08 (×2): up, filled, 78% on S, 19% on Pt", "0.11: up, filled, 87% on S, 11% on Pt", "0.39: up, filled, 46% on S, 34% on Os, 21% on Pt", "0.73 (×2): up, filled, 45% on S, 43% on Os, 12% on Pt", "0.08 (×2): down, filled, 78% on S, 19% on Pt", "0.14: down, filled, 88% on S, 11% on Pt", "0.97 (×2): down, filled, 48% on Os, 41% on S, 12% on Pt", "2.37: down, empty, 39% on Os, 37% on S, 24% on Pt"], "r²SCAN+rVV10 with spin–orbit coupling": ["0.12 (×2): filled", "0.20 (×2): filled", "0.46: filled", "0.68: filled", "0.79: filled", "0.85: filled", "1.10: filled", "1.53: empty"]}, "charge_correction_eV": 0.81, "nearest_atoms": ["Os 0.00 0.00 0.00", "S 1.78 1.03 -1.21", "S 1.78 -1.03 1.21", "S -1.78 -1.03 1.21", "S -1.78 1.03 -1.21", "S 0.00 2.05 1.21", "S 0.00 -2.06 -1.21", "Pt 1.77 3.06 0.00", "Pt -1.77 -3.06 0.00", "Pt -3.53 0.00 0.00", "Pt -1.77 3.06 0.00", "Pt 1.77 -3.06 0.00", "Pt 3.53 0.00 0.00"]}, {"charge": -2, "method": "HSE06", "net_spin_μB": 0, "structure": "One Os lies on a site of Pt, with 6 S at 2.37 Å.", "Bader_charges_e": ["Os +0.75"], "one_electron_levels_in_the_gap_eV": {"HSE06": ["0.03 (×3): filled, 81% on S, 18% on Pt", "0.26 (×2): filled, 77% on S, 20% on Pt", "0.32: filled, 88% on S, 9% on Pt", "1.40 (×2): filled, 50% on Os, 38% on S, 12% on Pt", "1.54: filled, 51% on Os, 32% on S, 16% on Pt"], "r²SCAN+rVV10 with spin–orbit coupling": ["0.02 (×2): filled", "0.09 (×2): filled", "0.27 (×2): filled", "0.35 (×2): filled", "1.09 (×2): filled", "1.13 (×2): filled", "1.55 (×2): filled"]}, "charge_correction_eV": 3.25, "nearest_atoms": ["Os 0.00 0.00 0.00", "S 0.00 -2.04 -1.19", "S 1.77 1.02 -1.19", "S -1.77 1.02 -1.19", "S 1.77 -1.02 1.20", "S -1.77 -1.02 1.20", "S 0.00 2.05 1.20", "Pt 1.77 -3.06 0.00", "Pt 3.53 0.00 0.00", "Pt -1.77 -3.06 0.00", "Pt -1.77 3.06 0.00", "Pt 1.77 3.06 0.00", "Pt -3.53 0.00 0.00"]}], "run_times": ["r²SCAN+rVV10 single point in our DFT code (36 atoms): 13 s on 4 vCPUs (AMD EPYC).", "r²SCAN+rVV10 rough relaxations of the search, up to eight in turn, in our DFT code, 17 runs (36 atoms): 28 to 641 s each on 4 vCPUs (AMD EPYC 9755).", "relaxations with a learned potential, and not DFT (36 atoms): 2 s on one shared H100.", "relaxations with the learned potential PET-MAD, and not DFT (36 atoms): 57 s on 16 vCPUs (Intel Xeon).", "r²SCAN+rVV10 single point in our DFT code, 6 runs (75 atoms): 23 to 142 s each on 16 vCPUs (AMD EPYC, AMD EPYC 9755).", "r²SCAN+rVV10 relaxation in our DFT code, 7 runs (75 atoms): 75 to 240 s each on 16 vCPUs (AMD EPYC 9755, Intel Xeon 6975P-C).", "HSE06 single point in our DFT code (75 atoms): 12 s on one H200.", "HSE06 relaxation in our DFT code, 5 runs (75 atoms): 14 to 20 s each on one H100.", "HSE06 search for a lower electronic state in our DFT code, 4 runs (75 atoms): 22 to 51 s each on one H100.", "r²SCAN+rVV10 search for a lower electronic state in our DFT code, 4 runs (75 atoms): 145 to 456 s each on 16 vCPUs (AMD EPYC 9755, Intel Xeon 6975P-C).", "screened hybrid single point in our DFT code (75 atoms): 20 s on one H200.", "screened hybrid single point with a search for a lower electronic state in our DFT code, 4 runs (75 atoms): 31 to 127 s each on one H100.", "rev-vdW-DF2 single point in our DFT code (75 atoms): 12 s on 16 vCPUs (AMD EPYC).", "rev-vdW-DF2 relaxation with a search for a lower electronic state in our DFT code, 4 runs (75 atoms): 43 to 177 s each on 16 vCPUs (AMD EPYC 9755, Intel Xeon 6975P-C).", "r²SCAN+rVV10 spin–orbit single point in our DFT code (75 atoms): 12 s on one H200.", "r²SCAN+rVV10 spin–orbit single point with a search for a lower electronic state in our DFT code, 4 runs (75 atoms): 17 to 26 s each on one H100."]}